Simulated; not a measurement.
{"material": "amorphous SiO₂/largely crystalline HfO₂ with an oxide layer of 50% Li and 50% Lu", "family": "dipole layers between amorphous silica and largely crystalline hafnia", "design": {"dopant": "Li", "codopant": "Lu", "share": 50}, "added_cations_1e14_per_cm2": {"Li": 3.63, "Lu": 3.63}, "method": "Learned potentials made this structure. NEP89 quenched the two films, and PET-MAD relaxed them, and then, with every mass set to 25 u, melted the middle of the stack at 5000 K, held it at 3200 K for 4.5 ps, cooled it to 1400 K in 9 ps and then to 100 K, and relaxed it. r²SCAN at 500 eV (PAW, Γ point, dipole correction) then relaxed it for up to 12 steps, towards 0.12 eV/Å. Atoms tagged 0 stayed where the potentials put them, and those tagged 2 moved as one body. The undoped stacks' and crystalline oxides' values were calculated beforehand in the DFT code, with the same PAW files. A threshold shift is the vacuum step of a blank, which is the same stack with a layer of HfO₂, less this stack's.", "check_against_measurements": "This method missed its check: for six elements, differences between mean shifts were 0.32 V off, where 0.25 was allowed and predicting no change gives 0.44. That supports a large change's direction, and not its size. The other quantities are unchecked. No measured shift was compared for Li. No measured shift was compared for Lu.", "limits": "There is no silicon channel, gate metal or fixed charge, and the layer was put at the interface by hand. The potentials have no explicit long-range electrostatics. PET-MAD's energies favour large dipoles more than r²SCAN's do, so it probably exaggerates differences between layers. The slab's free faces can set its gap. The melt's height is fixed by an assumed volume for each oxide, which the added thickness mostly repeats.", "note": "This is one small glass. Its step scatters from glass to glass by 0.6 to 1.2 V, depending on the layer, so only the mean of many is a prediction. A state's shares are as the DFT code divides it among the atoms, and another division would give other shares.", "zero_of_the_shifts": "The blank only adds HfO₂ to HfO₂, which should shift nothing, yet its vacuum step lies 0.26 ± 0.05 V from that of the stack with no layer, for an unknown cause. So the zero of these shifts is unsure by about that much, and those from the blank were mostly more negative than the measured ones.", "threshold_shift_of_all_cells_V": {"mean": -0.632, "standard_error": 0.084, "cells": 128, "mean_from_the_stack_with_no_layer": -0.367}, "r2SCAN": {"vacuum_step_hafnia_less_silica_eV": -1.537, "slab_gap_eV": 4.504, "highest_filled_state_shares": {"O": 0.88, "Si": 0.02, "Hf": 0.01, "Lu": 0.08, "Li": 0.0}, "lowest_empty_state_shares": {"O": 0.4, "Si": 0.0, "Hf": 0.6, "Lu": 0.0, "Li": 0.0}, "threshold_shift_V": -0.407, "largest_force_left_eV_per_angstrom": 0.073, "dopants": {"Li": {"effective_coordination_number": 3.37, "oxygen_bond_angstrom": 1.989, "share_of_its_oxygens_on_Si": 0.38, "share_of_its_oxygens_on_Hf": 0.62}, "Lu": {"effective_coordination_number": 4.68, "oxygen_bond_angstrom": 2.153, "share_of_its_oxygens_on_Si": 0.47, "share_of_its_oxygens_on_Hf": 0.58}}, "Si_O_Si_bridges": 42, "oxygens_on_one_Si": 12, "O_O_bonds": 0}, "structure_from_the_learned_potentials": {"cell_angstrom": [10.5, 10.5, 29.0], "elements": "O O O O O Si Si O Si Si Si Si O O O O O O Si O O O Si O Si Si O Si Si O O O O O O Si O O O O Si O O O O Si Si Si O O O Si Si Si O O O O O O O Si O O O Si O O Si Si O O Hf Hf O Hf Hf O Hf O O O O O Hf O O O O Hf O O Hf Hf Hf Hf Hf O Hf O O Hf Hf O O O O O O O O Hf O O Hf O Hf O O O O O Hf O O Hf O O O O O Hf O O O O Hf O Hf O O O Hf O Lu O Li O Lu O Li O O Lu Li O Li O Lu O", "tags": "1110001010101101001111000100110001011100111010110101001111011100011100002121211222111211111221211111222121112222222222212111111221222111211212221111111111111111", "positions_angstrom": [[8.005, 0.272, 10.672], [1.621, 7.81, 10.428], [9.9, 6.544, 10.965], [3.056, 2.138, 5.582], [9.836, 2.84, 7.874], [6.588, 8.017, 8.831], [0.158, 8.003, 11.054], [6.633, 6.939, 7.627], [2.94, 8.273, 9.68], [5.746, 5.693, 7.139], [4.734, 5.014, 12.265], [9.728, 3.36, 6.32], [9.976, 9.148, 10.188], [6.385, 2.774, 14.298], [7.892, 8.933, 8.677], [1.82, 0.075, 11.895], [4.562, 0.267, 6.749], [6.863, 2.815, 7.815], [5.161, 7.769, 11.397], [1.544, 2.543, 12.406], [6.312, 4.676, 11.914], [6.445, 7.6, 10.396], [1.737, 2.535, 6.415], [1.404, 1.349, 7.492], [3.181, 6.99, 6.995], [10.094, 5.17, 10.121], [0.522, 5.616, 8.824], [4.098, 9.515, 7.616], [8.345, 1.086, 12.054], [4.958, 0.373, 13.879], [2.936, 9.624, 8.767], [5.341, 8.984, 8.505], [10.031, 4.957, 6.445], [9.939, 0.948, 12.348], [1.696, 6.51, 6.594], [0.858, 1.288, 11.57], [4.027, 8.713, 10.803], [0.129, 8.292, 12.612], [3.284, 7.019, 8.629], [5.412, 4.876, 8.5], [6.355, 1.152, 14.36], [0.558, 1.609, 10.003], [4.431, 6.347, 11.417], [1.871, 3.975, 7.184], [3.523, 4.002, 11.762], [6.883, 3.196, 6.22], [1.864, 4.079, 11.931], [9.198, 6.429, 15.125], [3.531, 8.483, 6.493], [3.151, 8.838, 14.019], [0.426, 2.668, 5.46], [4.689, 9.249, 14.082], [5.512, 3.273, 8.615], [0.095, 1.511, 8.447], [0.249, 6.751, 14.87], [5.564, 8.309, 12.899], [0.706, 4.205, 10.792], [1.58, 5.287, 12.92], [6.562, 4.777, 6.09], [8.025, 2.65, 11.817], [8.54, 4.531, 10.151], [8.793, 9.958, 9.498], [9.449, 0.382, 8.349], [4.343, 6.039, 6.415], [8.344, 2.953, 5.612], [7.264, 3.765, 10.945], [6.056, 2.989, 10.111], [5.431, 8.704, 15.396], [0.892, 5.282, 7.285], [4.426, 1.811, 6.373], [4.299, 2.592, 7.796], [5.72, 2.302, 5.525], [7.521, 1.625, 23.11], [0.524, 2.489, 19.39], [2.268, 0.482, 23.53], [0.668, 8.143, 19.365], [4.021, 1.632, 23.11], [5.719, 9.29, 19.946], [5.66, 0.115, 17.549], [2.266, 5.735, 23.538], [0.518, 2.885, 21.531], [9.268, 8.175, 23.479], [9.189, 5.244, 16.27], [2.06, 3.545, 15.26], [4.012, 2.657, 19.253], [5.773, 0.481, 23.533], [4.613, 5.435, 13.831], [6.275, 5.327, 16.155], [3.991, 1.492, 17.575], [7.583, 2.544, 19.49], [0.576, 3.879, 17.81], [0.516, 5.41, 21.723], [4.016, 6.885, 23.108], [0.571, 2.416, 15.918], [9.269, 9.543, 22.001], [5.948, 5.186, 18.125], [7.376, 8.23, 19.328], [5.871, 3.998, 19.848], [9.291, 5.095, 18.224], [5.443, 6.975, 18.79], [9.266, 5.733, 23.54], [0.518, 1.628, 23.111], [5.77, 9.546, 22.005], [7.596, 3.698, 17.747], [5.768, 5.737, 23.537], [2.263, 9.393, 19.861], [5.953, 1.463, 19.11], [2.239, 3.996, 19.882], [7.521, 0.16, 21.712], [5.768, 2.924, 23.485], [9.269, 2.92, 23.493], [2.268, 9.549, 22.001], [2.265, 8.176, 23.473], [0.518, 8.136, 21.52], [7.519, 6.882, 23.11], [0.518, 0.163, 21.715], [9.268, 4.292, 22.018], [7.528, 2.883, 21.532], [5.765, 8.178, 23.479], [2.497, 6.354, 16.624], [4.019, 8.137, 21.521], [0.244, 6.408, 18.437], [2.156, 5.306, 18.234], [2.484, 6.861, 19.451], [9.204, 1.443, 19.445], [7.677, 3.908, 15.342], [7.811, 6.333, 18.685], [7.523, 8.132, 21.523], [4.017, 5.41, 21.724], [0.512, 1.354, 17.628], [4.022, 0.163, 21.717], [5.768, 4.298, 22.015], [2.27, 2.923, 23.485], [7.38, 9.586, 17.936], [9.293, 3.986, 19.903], [1.372, 0.836, 15.027], [0.517, 6.884, 23.107], [8.236, 7.66, 15.411], [4.0, 8.216, 19.409], [9.267, 0.476, 23.531], [9.287, 8.933, 19.786], [7.52, 5.409, 21.724], [2.266, 4.296, 22.014], [4.02, 2.885, 21.528], [1.309, 9.672, 13.669], [8.22, 5.481, 14.09], [9.304, 10.377, 18.216], [6.521, 0.835, 15.934], [2.603, 5.476, 14.758], [4.043, 4.349, 18.021], [1.001, 7.53, 16.46], [4.063, 9.358, 17.773], [0.798, 9.028, 17.636], [2.271, 0.127, 17.865], [2.673, 2.02, 14.094], [2.299, 1.529, 19.534], [0.174, 6.448, 13.014], [7.502, 0.566, 13.331], [6.382, 6.948, 14.726], [9.239, 2.712, 15.282]]}, "structure_after_r2SCAN": {"cell_angstrom": [10.5, 10.5, 29.0], "elements": "O O O O O Si Si O Si Si Si Si O O O O O O Si O O O Si O Si Si O Si Si O O O O O O Si O O O O Si O O O O Si Si Si O O O Si Si Si O O O O O O O Si O O O Si O O Si Si O O Hf Hf O Hf Hf O Hf O O O O O Hf O O O O Hf O O Hf Hf Hf Hf Hf O Hf O O Hf Hf O O O O O O O O Hf O O Hf O Hf O O O O O Hf O O Hf O O O O O Hf O O O O Hf O Hf O O O Hf O Lu O Li O Lu O Li O O Lu Li O Li O Lu O", "tags": "1110001010101101001111000100110001011100111010110101001111011100011100002121211222111211111221211111222121112222222222212111111221222111211212221111111111111111", "positions_angstrom": [[8.032, 0.202, 10.667], [1.646, 7.795, 10.444], [9.973, 6.417, 11.016], [3.056, 2.138, 5.582], [9.836, 2.84, 7.874], [6.588, 8.017, 8.831], [0.178, 7.902, 11.087], [6.633, 6.939, 7.627], [2.963, 8.264, 9.691], [5.746, 5.693, 7.139], [4.795, 4.819, 12.26], [9.728, 3.36, 6.32], [9.951, 9.032, 10.226], [6.591, 2.216, 14.658], [7.892, 8.933, 8.677], [1.902, -0.061, 11.765], [4.562, 0.267, 6.749], [6.863, 2.815, 7.815], [5.209, 7.566, 11.392], [1.63, 2.403, 12.351], [6.41, 4.567, 11.986], [6.456, 7.474, 10.347], [1.737, 2.535, 6.415], [1.404, 1.349, 7.492], [3.181, 6.99, 6.995], [10.171, 5.067, 10.136], [0.522, 5.616, 8.824], [4.098, 9.515, 7.616], [8.407, 0.93, 12.076], [5.214, -0.166, 14.1], [2.936, 9.624, 8.767], [5.341, 8.984, 8.505], [10.031, 4.957, 6.445], [10.009, 0.858, 12.303], [1.696, 6.51, 6.594], [0.918, 1.16, 11.531], [4.082, 8.563, 10.836], [0.211, 8.13, 12.665], [3.284, 7.019, 8.629], [5.412, 4.876, 8.5], [6.612, 0.6, 14.544], [0.587, 1.553, 9.988], [4.461, 6.153, 11.426], [1.871, 3.975, 7.184], [3.643, 3.787, 11.677], [6.883, 3.196, 6.22], [1.988, 3.921, 11.856], [9.44, 5.774, 15.248], [3.531, 8.483, 6.493], [3.376, 8.366, 14.049], [0.426, 2.668, 5.46], [4.934, 8.708, 14.175], [5.512, 3.273, 8.615], [0.095, 1.511, 8.447], [0.486, 6.157, 14.97], [5.742, 7.954, 12.887], [0.848, 4.116, 10.713], [1.759, 5.106, 12.88], [6.562, 4.777, 6.09], [7.972, 2.478, 11.904], [8.638, 4.371, 10.229], [8.83, 9.914, 9.496], [9.449, 0.382, 8.349], [4.343, 6.039, 6.415], [8.344, 2.953, 5.612], [7.326, 3.634, 10.991], [6.086, 2.972, 10.106], [5.633, 8.024, 15.451], [0.892, 5.282, 7.285], [4.426, 1.811, 6.373], [4.299, 2.592, 7.796], [5.72, 2.302, 5.525], [7.952, 0.768, 23.324], [0.969, 1.744, 19.555], [2.7, -0.376, 23.743], [1.082, 7.366, 19.596], [4.452, 0.774, 23.324], [6.154, 8.486, 20.179], [6.093, -0.654, 17.676], [2.696, 4.878, 23.751], [0.949, 2.027, 21.745], [9.7, 7.317, 23.693], [9.492, 4.703, 16.495], [2.227, 3.124, 15.295], [4.432, 1.906, 19.456], [6.204, -0.376, 23.747], [4.674, 5.103, 13.858], [6.58, 4.694, 16.361], [4.411, 0.739, 17.798], [8.022, 1.763, 19.674], [0.969, 3.176, 17.974], [0.947, 4.553, 21.937], [4.447, 6.028, 23.321], [0.928, 1.834, 16.083], [9.7, 8.685, 22.214], [6.348, 4.431, 18.333], [7.794, 7.444, 19.542], [6.272, 3.18, 20.05], [9.69, 4.341, 18.422], [5.861, 6.206, 18.996], [9.697, 4.876, 23.754], [0.949, 0.77, 23.324], [6.201, 8.689, 22.218], [7.977, 2.986, 17.931], [6.199, 4.88, 23.75], [2.699, 8.597, 20.081], [6.43, 0.664, 19.252], [2.635, 3.218, 20.057], [7.952, -0.698, 21.926], [6.199, 2.066, 23.698], [9.7, 2.062, 23.706], [2.699, 8.691, 22.215], [2.696, 7.319, 23.687], [0.948, 7.279, 21.734], [7.95, 6.025, 23.323], [0.948, -0.694, 21.928], [9.699, 3.435, 22.232], [7.959, 2.025, 21.745], [6.196, 7.32, 23.693], [2.732, 5.725, 16.813], [4.45, 7.28, 21.735], [0.623, 5.642, 18.727], [2.565, 4.577, 18.381], [2.921, 6.09, 19.62], [9.65, 0.676, 19.524], [8.001, 3.254, 15.611], [8.214, 5.539, 18.968], [7.954, 7.274, 21.737], [4.448, 4.552, 21.938], [1.086, 0.683, 17.738], [4.453, -0.694, 21.931], [6.199, 3.44, 22.229], [2.701, 2.065, 23.698], [7.765, 8.764, 18.103], [9.721, 3.187, 20.098], [1.642, 0.463, 14.888], [0.948, 6.027, 23.32], [8.437, 6.995, 15.427], [4.44, 7.44, 19.623], [9.698, -0.381, 23.744], [9.696, 8.147, 20.021], [7.951, 4.552, 21.937], [2.696, 3.438, 22.227], [4.451, 2.027, 21.742], [1.659, 9.391, 13.527], [8.52, 4.74, 14.272], [9.756, 9.534, 18.368], [6.926, 0.087, 16.048], [2.632, 5.091, 14.828], [4.442, 3.613, 18.228], [1.22, 6.924, 16.654], [4.51, 8.588, 17.988], [1.125, 8.342, 17.906], [2.717, -0.643, 18.169], [2.717, 1.819, 13.961], [2.725, 0.754, 19.796], [0.348, 6.277, 13.056], [7.684, 0.245, 13.348], [6.559, 6.232, 14.827], [9.55, 2.06, 15.602]]}, "run_times": ["melt and quench of 2 cells with the learned potential PET-MAD, 64 runs (160 atoms): 1,886 to 5,383 s each on 4 vCPUs (AMD EPYC, Intel Xeon).", "r²SCAN relaxation, 128 runs (160 atoms): 102 to 1,441 s each on 16 vCPUs (AMD EPYC, Intel Xeon).", "HSE06 single point, 4 runs (160 atoms): 375 to 519 s each on 16 vCPUs (AMD EPYC)."]}